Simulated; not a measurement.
{"formula": "SrHfS3", "space_group": "C2/m", "property": "spin–orbit splittings at the band edges", "method": {"name": "r²SCAN with spin–orbit coupling", "program": "dft", "known_error": "In our tests on 11 semiconductors with no atom heavier than tellurium, r²SCAN's split-off energies were typically 5% under the measured ones (in Carrier and Wei, arXiv:cond-mat/0403409), while its gaps are usually too narrow, and its spin splittings have had only one test against measurement (Sakano et al., arXiv:1205.3005)."}, "notes": ["The bands, and so the gap, were made self-consistent with spin–orbit coupling, with no atom moved.", "The crystal has an inversion, which with time reversal keeps every level twofold, so no band's spins are split.", "Coordinates of k are in the reciprocal axes of the conventional cell.", "The remaining notes are on the crystal's structure and ground state.", "The gap in r²SCAN is typically 20 to 30% too narrow, by our tests."], "caution": "The crystal's structure or ground state is in some doubt; see the notes after the results.", "structure": {"cell": {"a": 15.053, "b": 3.783, "c": 8.58, "beta": 93.17}, "sites": [["Sr", "4i", 0.1065, 0, 0.4077], ["Hf", "4i", 0.3167, 0, 0.1611], ["S", "4i", 0.1498, 0, 0.0258], ["S", "4i", 0.2487, 0, 0.6739], ["S", "4i", 0.4537, 0, 0.3218]], "relaxed_in": "r²SCAN", "starting_structure": "a calculated one from the Alexandria database"}, "values": {"r²SCAN_gap_without_the_coupling_eV": 1.42, "r²SCAN_gap_with_the_coupling_eV": 1.42, "valence_top_at": "near k = (0.04, 0.04, 0)", "conduction_bottom_at": "zone-boundary point k = (1, 0, 0)", "valence_spin_splitting_meV": 0, "valence_spin_splitting_coefficient_α_eV_Å": 0, "conduction_spin_splitting_meV": 0, "conduction_spin_splitting_coefficient_α_eV_Å": 0}, "ground_state": {"method": "r²SCAN", "program": "dft", "energy_above_hull_meV_per_atom": 60, "magnetic_order": "none"}, "notes_on_the_results": {"notes": ["Without the coupling, neither edge is a threefold level that lies clear of the other bands, so no split-off energy is given.", "The remaining notes are on the crystal's structure and ground state.", "The crystal lies 60 meV per atom above another structure of this formula, one from OQMD in space group Pnma."]}, "run_times": {"this_property": ["r²SCAN+SOC single point with band energies (10 atoms, 40 k-points, with a search for the band edges over many further k-points): 20 s on 16 vCPUs (Intel Xeon)."]}}